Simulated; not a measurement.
{"formula": "V3GeC", "space_group": "Cmcm", "property": "thermal expansion", "method": {"name": "the quasi-harmonic approximation to first order (Grüneisen's relation), by finite displacements in r²SCAN", "program": "The DFT code for the forces and stresses, with our own scripts for the phonons and their sums", "known_error": "In our test of r²SCAN on 24 metals, mostly elements, the mean coefficient near 300 K was typically 10% from the measured one, and nine in ten were within 27%, while along an axis r²SCAN and PBEsol differed by up to 7 × 10⁻⁶/K in seven metals, and by 17 in a layered one."}, "notes": ["The phonons are frozen waves at 2 special wavevectors, in supercells of up to 20 atoms, with the crystal pulled and pushed by up to 0.8%.", "The modes and the stiffness are kept as at 0 K, so above 300 K a real crystal's coefficient usually rises further than these do.", "The full quasi-harmonic approximation, which lets the crystal soften as it swells, is no surer than the first order. Here the full approximation takes each frequency as a straight line in the strain. In our test on seven cubic crystals, a fifth to a third of its rise over the first-order value came from that simplification.", "In our test, a finer set of wavevectors typically moved the Grüneisen parameter of a group of modes by under 0.1, but by up to 0.4, and its mean frequency by up to 6%.", "The listed modes are at the volume of 0 K, and their Grüneisen parameters are for pressure from all sides. A single mode's is less sure than a group's, above all at a low frequency.", "In a metal the axes are much less sure than their mean.", "Left out are defects, melting and other changes of phase, and any anharmonicity beyond the modes' shift with strain.", "A mean coefficient is over the directions, and at one temperature unless a range is named. The bulk moduli are Reuss's bound. Those at 0 and 300 K are the static lattice's at those temperatures' volumes, so they have only the softening that comes from swelling. The modes are grouped by frequency, and their Grüneisen parameters are weighted by heat capacity. Those, the thermal pressures and any compliances are at the volume of 0 K with zero-point motion, and the mean coefficient is the thermal pressure over three times the modulus there.", "Wavevectors q are in the reciprocal axes of the conventional cell. After ≡ comes the shortest equivalent one."], "caution": "Some of these results are doubtful; see the notes after them.", "structure": {"cell": {"a": 3.058, "b": 9.949, "c": 7.819}, "sites": [["V", "4c", 0, 0.0413, 0.25], ["V", "8f", 0, 0.3702, 0.0484], ["Ge", "4c", 0, 0.7438, 0.25], ["C", "4a", 0, 0, 0]], "relaxed_in": "r²SCAN", "starting_structure": "a calculated one from the Materials Project"}, "values": {"mean_linear_expansion_at_300_K_1e-6_per_K": 8.6, "expansion_by_axis_at_300_K_1e-6_per_K": {"a": -1.4, "b": 21, "c": 6.0}, "thermal_pressure_by_axis_at_300_K_MPa_per_K": {"a": 3.9, "b": 5.7, "c": 5.3}, "compliances_at_0_K_per_TPa": {"S11": 4.83, "S22": 6.83, "S33": 3.09, "S12": -2.84, "S13": -0.72, "S23": -1.32}, "mean_linear_expansion_by_temperature_1e-6_per_K": {"100 K": 4.2, "200 K": 7.3, "300 K": 8.6, "400 K": 9.2, "500 K": 9.6, "700 K": 10.0, "1000 K": null, "1300 K": null}, "mean_linear_expansion_from_300_to_1000_K_1e-6_per_K": null, "fully_quasi_harmonic_expansion_at_300_K_1e-6_per_K": 9.2, "electrons_part_of_expansion_1e-6_per_K": 0.2, "mean_gruneisen_parameter_at_300_K": 1.8, "mean_frequency_by_third_of_the_modes_cm-1": {"lowest": 160, "middle": 261, "highest": 519}, "gruneisen_parameter_by_third_of_the_modes": {"lowest": 2.0, "middle": 1.8, "highest": 1.4}, "part_of_mean_expansion_by_third_of_the_modes_1e-6_per_K": {"lowest": 3.6, "middle": 3.1, "highest": 1.7}, "thermal_pressure_at_300_K_MPa_per_K": 5.2, "zero_point_swelling_percent_of_volume": 0.58, "volume_at_300_K_Å3_per_atom": 12.02, "density_at_300_K_g_per_cm3": 6.56, "static_bulk_modulus_GPa": 205, "bulk_modulus_at_0_K_GPa": 200, "bulk_modulus_at_300_K_GPa": 195, "heat_capacity_at_constant_pressure_at_300_K_J_per_K_mol_atoms": 21.0, "specific_heat_at_300_K_J_per_g_K": 0.442, "electrons_part_of_heat_capacity_J_per_K_mol_atoms": 0.4, "calculated_wavevectors": [{"at": "q = (1, 0, 0) ≡ (0, 1, 0)", "percent_of_zone": 50.0, "modes_as_cm-1_and_gruneisen_parameter": [[103, 2.1], [108, 0.8], [111, 3.2], [134, 2.9], [141, 2.0], [145, 1.8], [146, 2.0], [169, 1.8], [172, 2.34], [203, 1.93], [218, 1.62], [221, 1.87], [240, 1.99], [243, 1.94], [248, 1.96], [252, 1.8], [254, 1.58], [273, 2.0], [279, 2.03], [288, 1.82], [290, 1.94], [305, 1.79], [332, 1.76], [342, 1.59], [596, 0.99], [612, 1.03], [630, 0.98], [634, 1.0], [694, 0.98], [710, 1.03]]}, {"at": "q = (1/2, 1/2, 0)", "percent_of_zone": 50.0, "modes_as_cm-1_and_gruneisen_parameter": [[99, 5.3], [135, 2.1], [165, 1.4], [167, 1.0], [173, 1.38], [184, 1.32], [204, 0.77], [209, 1.91], [223, 1.58], [229, 1.71], [231, 2.12], [240, 1.79], [242, 1.85], [259, 1.74], [281, 1.91], [282, 1.68], [289, 1.78], [292, 1.78], [293, 1.77], [297, 2.04], [307, 1.58], [314, 1.98], [339, 1.75], [366, 1.59], [617, 0.96], [618, 0.99], [638, 1.1], [639, 1.12], [692, 1.0], [702, 1.07]]}]}, "ground_state": {"method": "r²SCAN", "program": "dft", "energy_above_hull_meV_per_atom": 0, "magnetic_order": "none"}, "notes_on_the_results": {"notes": ["The wavevectors were chosen by the learned potentials PET-OMAD and PET-MAD, which give 7.7 and 13.0 × 10⁻⁶/K for the mean coefficient at 300 K, on structures that the potentials relaxed and DFT didn't. To judge by them, this set may miss the mean coefficient by 0.3 × 10⁻⁶/K, and an axis by 0.7.", "By 1000 K its length along an axis has changed by over 1.7%, beyond which this first-order theory isn't trusted. At face value, and if the crystal stays solid, its mean coefficients in 10⁻⁶/K are 10.4 at 1000 K, 10.6 at 1300 K and an average of 9.8 from 300 to 1000 K, none of which is counted as a result.", "No mode at these wavevectors has a negative Grüneisen parameter.", "In DFT the crystal has no imaginary mode at the wavevectors that were calculated for these numbers, near the volume that zero-point motion gives it. The electrons are smeared by 0.25 eV, which can hide an instability that comes from states near the Fermi level. The crystal is stable throughout the zone in the learned potentials PET-OMAD, PET-MAD and PET-OMat, on structures that the potentials relaxed and DFT didn't.", "A separate calculation of its harmonic spectrum, by frozen waves, found no imaginary mode at its own wavevectors."]}, "run_times": {"this_property": ["The learned potential PET-OMAD, relaxation, and quasi-harmonic phonons in supercells (10-atom unit cell): 2.3 min on 4 vCPUs (Intel Xeon).", "The learned potential PET-MAD, relaxation, and quasi-harmonic phonons in supercells (10-atom unit cell): 3.0 min on 4 vCPUs (Intel Xeon).", "The learned potential PET-OMat, relaxation, and quasi-harmonic phonons in supercells (10-atom unit cell): 2.3 min on 4 vCPUs (Intel Xeon).", "r²SCAN single point, 24 runs (10 atoms, 576 k-points): 25 to 45 s each on 4 vCPUs (Intel Xeon), summing to 14 min.", "r²SCAN single point, 96 runs (20 atoms): from 13 s (132 k-points) to 63 s (120 k-points) on 16 vCPUs, summing to 59 min.", "Together these used 17 vCPU-hours."]}}